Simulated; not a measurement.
{"formula": "FeCo5In4", "space_group": "P4/mmm", "property": "magnetic ground state among collinear orders", "method": {"name": "r²SCAN", "program": "dft", "known_error": "On metals of V to Ni other than oxides and halides in our tests, it told rightly whether a magnet has a net moment or is an antiferromagnet in 82 of 96, made strong magnets' net moments 14% too large on average, and gave moments to 13 of 22 that have no magnetic order. Its competing phases and elements may have used any of our builds. Put on one zero, their energies agreed within 0.13 meV per atom in nine of ten, but about one magnetic run in fifty ended in another state."}, "notes": ["The moments are spins alone, and a site's is that within a sphere whose radius is about 0.4 of its atom's shortest bond.", "A label such as Co1 counts that element's sites, in the structure's order.", "The polarisation is averaged over about 0.1 eV.", "Moments that are too large can reverse the polarisation's sign, as they do in iron.", "r²SCAN puts the magnetic metals Cr, Fe and Co too low in energy beside many of their compounds, so one that has been made can seem unstable, most of all where that element is among its competing phases.", "In our tests r²SCAN made most magnetic metals' net moments too large, a few by over half. A weak moment can be several times too large, and even a large one may not be real."], "caution": "Some of these results are doubtful; see the notes after them.", "values": {"magnetic_order": "ferrimagnetic", "kind_of_order_is_decided_in_this_method": true, "net_moment_μB_per_formula_unit": 5.65, "magnetisation_T": 0.46, "site_moments_μB": {"Fe": 3.12, "Co1": 1.24, "Co2": 1.63, "Co3": -0.82}, "spin_polarisation_at_fermi_level_percent": 11, "list_of_orders": [{"order": "parallel spins on Fe, Co1 and Co2 with Co3 opposed", "energy_meV_per_magnetic_atom": -10.1}, {"order": "parallel spins on Fe and Co2 with Co1 and Co3 opposed", "energy_meV_per_magnetic_atom": -1.9}, {"order": "parallel spins on Fe and Co2 with Co1 opposed", "energy_meV_per_magnetic_atom": -0.5}, {"order": "parallel spins", "energy_meV_per_magnetic_atom": 0}]}, "structure": {"cell": {"a": 3.053, "c": 15.374}, "sites": [["Fe", "1a", 0, 0, 0], ["Co", "1d", 0.5, 0.5, 0.5], ["Co", "2h", 0.5, 0.5, 0.0846], ["Co", "2h", 0.5, 0.5, 0.2935], ["In", "2g", 0, 0, 0.1906], ["In", "2g", 0, 0, 0.3961]], "relaxed_in": "r²SCAN", "starting_structure": "a guess, made by putting other elements into a known structure and scaling its cell"}, "ground_state": {"method": "r²SCAN", "program": "dft", "energy_above_hull_meV_per_atom": 173}, "notes_on_the_results": {"notes": ["By their coarse meshes of k-points, the list's energies can be several meV off.", "Spins are parallel out to 3.05 Å, and opposed in all of the Co1–Co3 pairs at 3.17 Å and in all of the Co2–Co3 pairs at 3.21 Å.", "This is the lowest state found from 24 collinear starts. The list's distances and energies, per Fe or Co atom, are from rougher runs with fewer k-points, on the structure relaxed from parallel spins. With the two compared states relaxed and with the full k-points, the best other state whose large spins aren't parallel lies 91 meV per Fe or Co atom higher. The list leaves out further states, from +99 up."]}}